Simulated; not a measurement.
{"formula": "KGaAs2O7", "space_group": "P-1", "property": "orbital make-up of the electronic states", "method": {"name": "r²SCAN, with Löwdin's projections of the states", "program": "our DFT code", "known_error": "In our tests on 61 crystals, our DFT code and VASP agreed within 0.05 eV on a centre and 1 point on a share nine times in ten, but another choice of orbitals often changes a share by 10 to 60% of itself, and typically moves a centre by 0.1 eV, or by 0.3 for an early metal's d and 0.7 for a metal's p."}, "notes": ["Our DFT code projects the states on free atoms' orbitals, made orthogonal by Löwdin's method, and our own script averages over energy, so counts and shares are approximate.", "A shell's centre is the mean energy of the middle 80% of its filled states, over all its element's atoms, and its marks are the means around their 10% and 90% points. Its count includes its share of the bonds, so a formally empty shell has one too.", "What a shell has below the lowest energy that is counted, as in the 2s bands of N, O and F, is left out, so its count can be short.", "Energies are from the valence-band top, and states are counted down to −12 eV, or −17 for K 3p, Ga 4s and As 4s. A shell may have gaps between its marks, so its centre is a mean and needn't be a level. Weight in a distant band can pull a mark far out, and the centre too.", "The shares of the highest filled and the lowest empty state are means over any states that are degenerate with them. Those within 0.3 eV can differ, since a flatter band nearby can outweigh that state.", "The remaining notes are on the crystal's structure and ground state.", "The gap in r²SCAN is typically 20 to 30% too narrow, by our tests."], "caution": "Some of these results are doubtful; see the notes after them.", "structure": {"cell": {"a": 6.293, "b": 6.381, "c": 8.195, "alpha": 96.24, "beta": 104.06, "gamma": 103.8}, "sites": [["K", "1a", 0, 0, 0], ["K", "1b", 0, 0, 0.5], ["Ga", "2i", 0.3757, 0.6926, 0.2242], ["As", "2i", 0.1735, 0.4652, 0.8096], ["As", "2i", 0.4829, 0.2457, 0.3343], ["O", "2i", 0.0913, 0.6964, 0.2807], ["O", "2i", 0.208, 0.6513, 0.9788], ["O", "2i", 0.2318, 0.6157, 0.6477], ["O", "2i", 0.3112, 0.3767, 0.2225], ["O", "2i", 0.334, 0.2895, 0.83], ["O", "2i", 0.4272, 0.0025, 0.213], ["O", "2i", 0.4476, 0.2363, 0.5286]], "relaxed_in": "r²SCAN", "starting_structure": "a measured one from the Crystallography Open Database"}, "values": {"filled_shells": {"K 3p": {"electrons_per_atom": 6.0, "centre_eV": -11.01, "lower_mark_eV": -11.3, "upper_mark_eV": -10.7}, "Ga 4s": {"electrons_per_atom": 0.5, "centre_eV": -6.49, "lower_mark_eV": -9.1, "upper_mark_eV": -3.0}, "Ga 4p": {"electrons_per_atom": 0.8, "centre_eV": -4.32, "lower_mark_eV": -7.5, "upper_mark_eV": -1.7}, "As 4s": {"electrons_per_atom": 0.6, "centre_eV": -8.52, "lower_mark_eV": -10.0, "upper_mark_eV": -5.8}, "As 4p": {"electrons_per_atom": 1.2, "centre_eV": -4.55, "lower_mark_eV": -6.8, "upper_mark_eV": -2.1}, "O 2p": {"electrons_per_atom": 5.0, "centre_eV": -2.17, "lower_mark_eV": -6.1, "upper_mark_eV": -0.4}}, "shares_within_0.3_eV_of_the_valence_band_top_percent": {"O 2p": 98, "the rest": 2}, "shares_within_0.3_eV_of_the_conduction_band_bottom_percent": {"O 2p": 22, "As 4s": 22, "Ga 4s": 10, "As 4p": 1, "Ga 4p": 1, "the rest": 45}, "shares_of_the_highest_filled_state_percent": {"O 2p": 99, "the rest": 1}, "shares_of_the_lowest_empty_state_percent": {"As 4s": 21, "O 2p": 19, "Ga 4s": 11, "the rest": 49}}, "ground_state": {"method": "r²SCAN", "program": "our DFT code", "energy_above_hull_meV_per_atom": 0, "magnetic_order": "none"}, "notes_on_the_results": {"notes": ["The highest energy at which K 3p holds most of the states is −10.66 eV, and the next band begins 0.85 eV above that.", "The rest of the states lies in shells that aren't named, such as most elements' outer s, or in no orbital, as between the atoms. At the conduction-band bottom it is so large that the named shells are a poor description. Most metals' empty p shells aren't projected on, so their neighbours' counts and shares take in part of that weight."]}, "run_times": {"this_property": ["Our DFT code, r²SCAN single point with density of states (22 atoms, 80 k-points, 630-point k-mesh for the density of states): 76 s on 16 vCPUs (AMD EPYC)."]}}